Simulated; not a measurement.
{"series": "on hydroxylated α-Al₂O₃(0001), with 15.3 bridging OH per nm²: first TiL₄ binds at O–H and loses L as HL; and in this step H₂O replaces the grafted group's L with OH, releasing HL", "what_changes": "the ligand L", "about": "These values are gathered from the members' own records, and the series may have further members that aren't given here. A pair of members is compared in the methods that have both. The methods disagree on it if two put it in opposite orders, each by more than any stated margin, and it's otherwise too close to tell if one is within that margin. Signs are counted likewise. A percentage is null where the mean size is within the margin. Agreement between methods doesn't show that they're right.", "quantities": [{"quantity": "the barrier from the lowest earlier minimum on the surface to the saddle, in eV", "methods_and_checks": ["Plane-wave PAW DFT on slabs in VASP 6.6.1, with no zero-point terms. A learned potential proposed the structures, r²SCAN+rVV10 converged them, and any other method is a single point on those. This sort of step missed our check against measurements. Against 4 measured apparent activation energies, of silanes with silica's OH and of water with Al–CH₃, with zero-point terms added, r²SCAN+rVV10 was off by 0.27 eV on average (31% of their mean size), and too low in 2. On the same structures the error was 0.26 eV (30%) in HSE06-D3(BJ), 0.28 eV (33%) in rev-vdW-DF2, 0.48 eV (56%) in RPBE. Of 5 differences over 0.3 eV between those cases, r²SCAN+rVV10 had the right sign in 3, and was off by 0.45 eV (55%) on average. One reference was measured in supercritical CO₂, and one is our slope through two measured rates. No barrier of a metal precursor, or on a nitride, was checked. As a rough test of energies, one molecule's ligand exchanges in r²SCAN+rVV10 released this share of a whole cycle's measured heat, which includes the film's condensation: 72% for Al₂O₃. These checks, and any counts of repeated searches, are from calculations in our DFT code, another code. On our DFT code's structures for 81 cases, VASP's barriers and energies differed from that code's by a mean 0.016 eV in r²SCAN+rVV10 (1.4% of their mean size), by 0.009 eV or less in HSE06-D3(BJ) and RPBE (under 1%), and by 0.031 eV in rev-vdW-DF2 (3%). In the 38 quickest of 64 cases that were repeated whole, r²SCAN+rVV10's values differed by a median 0.013 eV (1%). But three of those searches ended with another path or site, and had values up to fourfold, or 1.5 eV, apart. RPBE has no dispersion term, so can put a state that dispersion binds, as it does a large adsorbed molecule, far too high. The methods' agreement is therefore also counted without it."], "members": [{"member": "Cl", "r²SCAN+rVV10": 0.85, "HSE06-D3(BJ)": 0.9, "rev-vdW-DF2": 0.83, "RPBE": 0.87}, {"member": "OiPr", "r²SCAN+rVV10": 1.08, "HSE06-D3(BJ)": 1.19, "rev-vdW-DF2": 1.08, "RPBE": 1.24}], "agreement": {"margin": 0.03, "all methods but RPBE": {"on_each_member's_sign": {"agree": 2, "disagree": 0}, "on_each_pair's_order": {"agree": 1, "disagree": 0}}, "all methods": {"on_each_member's_sign": {"agree": 2, "disagree": 0}, "on_each_pair's_order": {"agree": 1, "disagree": 0}}, "HSE06-D3(BJ) against r²SCAN+rVV10": {"on_each_member's_sign": {"agree": 2, "disagree": 0}, "on_each_pair's_order": {"agree": 1, "disagree": 0}, "mean_difference": 0.08, "mean_absolute_difference_as_percent_of_the_mean_size": 8.3, "mean_absolute_difference_in_changes_between_members_as_percent_of_their_mean_size": 26.1}, "rev-vdW-DF2 against r²SCAN+rVV10": {"on_each_member's_sign": {"agree": 2, "disagree": 0}, "on_each_pair's_order": {"agree": 1, "disagree": 0}, "mean_difference": -0.01, "mean_absolute_difference_as_percent_of_the_mean_size": 1.0, "mean_absolute_difference_in_changes_between_members_as_percent_of_their_mean_size": 8.7}, "RPBE against r²SCAN+rVV10": {"on_each_member's_sign": {"agree": 2, "disagree": 0}, "on_each_pair's_order": {"agree": 1, "disagree": 0}, "mean_difference": 0.09, "mean_absolute_difference_as_percent_of_the_mean_size": 9.3, "mean_absolute_difference_in_changes_between_members_as_percent_of_their_mean_size": 60.9}}}, {"quantity": "the largest rise on the whole way from the reactants to the products, any desorption included, in eV", "methods_and_checks": ["Plane-wave PAW DFT on slabs in VASP 6.6.1, with no zero-point terms. A learned potential proposed the structures, r²SCAN+rVV10 converged them, and any other method is a single point on those. This sort of step missed our check against measurements. Against 4 measured apparent activation energies, of silanes with silica's OH and of water with Al–CH₃, with zero-point terms added, r²SCAN+rVV10 was off by 0.27 eV on average (31% of their mean size), and too low in 2. On the same structures the error was 0.26 eV (30%) in HSE06-D3(BJ), 0.28 eV (33%) in rev-vdW-DF2, 0.48 eV (56%) in RPBE. Of 5 differences over 0.3 eV between those cases, r²SCAN+rVV10 had the right sign in 3, and was off by 0.45 eV (55%) on average. One reference was measured in supercritical CO₂, and one is our slope through two measured rates. No barrier of a metal precursor, or on a nitride, was checked. As a rough test of energies, one molecule's ligand exchanges in r²SCAN+rVV10 released this share of a whole cycle's measured heat, which includes the film's condensation: 72% for Al₂O₃. These checks, and any counts of repeated searches, are from calculations in our DFT code, another code. On our DFT code's structures for 81 cases, VASP's barriers and energies differed from that code's by a mean 0.016 eV in r²SCAN+rVV10 (1.4% of their mean size), by 0.009 eV or less in HSE06-D3(BJ) and RPBE (under 1%), and by 0.031 eV in rev-vdW-DF2 (3%). In the 38 quickest of 64 cases that were repeated whole, r²SCAN+rVV10's values differed by a median 0.013 eV (1%). But three of those searches ended with another path or site, and had values up to fourfold, or 1.5 eV, apart. RPBE has no dispersion term, so can put a state that dispersion binds, as it does a large adsorbed molecule, far too high. The methods' agreement is therefore also counted without it."], "members": [{"member": "Cl", "r²SCAN+rVV10": 1.02, "HSE06-D3(BJ)": 1.04, "rev-vdW-DF2": 0.98, "RPBE": 0.87}, {"member": "OiPr", "r²SCAN+rVV10": 1.14, "HSE06-D3(BJ)": 1.19, "rev-vdW-DF2": 1.08, "RPBE": 1.24}], "agreement": {"margin": 0.03, "all methods but RPBE": {"on_each_member's_sign": {"agree": 2, "disagree": 0}, "on_each_pair's_order": {"agree": 1, "disagree": 0}}, "all methods": {"on_each_member's_sign": {"agree": 2, "disagree": 0}, "on_each_pair's_order": {"agree": 1, "disagree": 0}}, "HSE06-D3(BJ) against r²SCAN+rVV10": {"on_each_member's_sign": {"agree": 2, "disagree": 0}, "on_each_pair's_order": {"agree": 1, "disagree": 0}, "mean_difference": 0.035, "mean_absolute_difference_as_percent_of_the_mean_size": 3.2, "mean_absolute_difference_in_changes_between_members_as_percent_of_their_mean_size": 25.0}, "rev-vdW-DF2 against r²SCAN+rVV10": {"on_each_member's_sign": {"agree": 2, "disagree": 0}, "on_each_pair's_order": {"agree": 1, "disagree": 0}, "mean_difference": -0.05, "mean_absolute_difference_as_percent_of_the_mean_size": 4.6, "mean_absolute_difference_in_changes_between_members_as_percent_of_their_mean_size": 16.7}, "RPBE against r²SCAN+rVV10": {"on_each_member's_sign": {"agree": 2, "disagree": 0}, "on_each_pair's_order": {"agree": 1, "disagree": 0}, "mean_difference": -0.025, "mean_absolute_difference_as_percent_of_the_mean_size": 11.6, "mean_absolute_difference_in_changes_between_members_as_percent_of_their_mean_size": 208.3}}}, {"quantity": "the saddle's energy from the gas, in eV", "methods_and_checks": ["Plane-wave PAW DFT on slabs in VASP 6.6.1, with no zero-point terms. A learned potential proposed the structures, r²SCAN+rVV10 converged them, and any other method is a single point on those. This sort of step missed our check against measurements. Against 4 measured apparent activation energies, of silanes with silica's OH and of water with Al–CH₃, with zero-point terms added, r²SCAN+rVV10 was off by 0.27 eV on average (31% of their mean size), and too low in 2. On the same structures the error was 0.26 eV (30%) in HSE06-D3(BJ), 0.28 eV (33%) in rev-vdW-DF2, 0.48 eV (56%) in RPBE. Of 5 differences over 0.3 eV between those cases, r²SCAN+rVV10 had the right sign in 3, and was off by 0.45 eV (55%) on average. One reference was measured in supercritical CO₂, and one is our slope through two measured rates. No barrier of a metal precursor, or on a nitride, was checked. As a rough test of energies, one molecule's ligand exchanges in r²SCAN+rVV10 released this share of a whole cycle's measured heat, which includes the film's condensation: 72% for Al₂O₃. These checks, and any counts of repeated searches, are from calculations in our DFT code, another code. On our DFT code's structures for 81 cases, VASP's barriers and energies differed from that code's by a mean 0.016 eV in r²SCAN+rVV10 (1.4% of their mean size), by 0.009 eV or less in HSE06-D3(BJ) and RPBE (under 1%), and by 0.031 eV in rev-vdW-DF2 (3%). In the 38 quickest of 64 cases that were repeated whole, r²SCAN+rVV10's values differed by a median 0.013 eV (1%). But three of those searches ended with another path or site, and had values up to fourfold, or 1.5 eV, apart. RPBE has no dispersion term, so can put a state that dispersion binds, as it does a large adsorbed molecule, far too high. The methods' agreement is therefore also counted without it."], "members": [{"member": "Cl", "r²SCAN+rVV10": 0.05, "HSE06-D3(BJ)": 0.15, "rev-vdW-DF2": 0.08, "RPBE": 0.54}, {"member": "OiPr", "r²SCAN+rVV10": 0.26, "HSE06-D3(BJ)": 0.48, "rev-vdW-DF2": 0.34, "RPBE": 0.98}], "agreement": {"margin": 0.03, "all methods but RPBE": {"on_each_member's_sign": {"agree": 2, "disagree": 0}, "on_each_pair's_order": {"agree": 1, "disagree": 0}}, "all methods": {"on_each_member's_sign": {"agree": 2, "disagree": 0}, "on_each_pair's_order": {"agree": 1, "disagree": 0}}, "HSE06-D3(BJ) against r²SCAN+rVV10": {"on_each_member's_sign": {"agree": 2, "disagree": 0}, "on_each_pair's_order": {"agree": 1, "disagree": 0}, "mean_difference": 0.16, "mean_absolute_difference_as_percent_of_the_mean_size": 103.2, "mean_absolute_difference_in_changes_between_members_as_percent_of_their_mean_size": 57.1}, "rev-vdW-DF2 against r²SCAN+rVV10": {"on_each_member's_sign": {"agree": 2, "disagree": 0}, "on_each_pair's_order": {"agree": 1, "disagree": 0}, "mean_difference": 0.055, "mean_absolute_difference_as_percent_of_the_mean_size": 35.5, "mean_absolute_difference_in_changes_between_members_as_percent_of_their_mean_size": 23.8}, "RPBE against r²SCAN+rVV10": {"on_each_member's_sign": {"agree": 2, "disagree": 0}, "on_each_pair's_order": {"agree": 1, "disagree": 0}, "mean_difference": 0.605, "mean_absolute_difference_as_percent_of_the_mean_size": 390.3, "mean_absolute_difference_in_changes_between_members_as_percent_of_their_mean_size": 109.5}}}, {"quantity": "the adsorption energy, in eV", "methods_and_checks": ["Plane-wave PAW DFT on slabs in VASP 6.6.1, with no zero-point terms. A learned potential proposed the structures, r²SCAN+rVV10 converged them, and any other method is a single point on those. This sort of step missed our check against measurements. Against 4 measured apparent activation energies, of silanes with silica's OH and of water with Al–CH₃, with zero-point terms added, r²SCAN+rVV10 was off by 0.27 eV on average (31% of their mean size), and too low in 2. On the same structures the error was 0.26 eV (30%) in HSE06-D3(BJ), 0.28 eV (33%) in rev-vdW-DF2, 0.48 eV (56%) in RPBE. Of 5 differences over 0.3 eV between those cases, r²SCAN+rVV10 had the right sign in 3, and was off by 0.45 eV (55%) on average. One reference was measured in supercritical CO₂, and one is our slope through two measured rates. No barrier of a metal precursor, or on a nitride, was checked. As a rough test of energies, one molecule's ligand exchanges in r²SCAN+rVV10 released this share of a whole cycle's measured heat, which includes the film's condensation: 72% for Al₂O₃. These checks, and any counts of repeated searches, are from calculations in our DFT code, another code. On our DFT code's structures for 81 cases, VASP's barriers and energies differed from that code's by a mean 0.016 eV in r²SCAN+rVV10 (1.4% of their mean size), by 0.009 eV or less in HSE06-D3(BJ) and RPBE (under 1%), and by 0.031 eV in rev-vdW-DF2 (3%). In the 38 quickest of 64 cases that were repeated whole, r²SCAN+rVV10's values differed by a median 0.013 eV (1%). But three of those searches ended with another path or site, and had values up to fourfold, or 1.5 eV, apart. RPBE has no dispersion term, so can put a state that dispersion binds, as it does a large adsorbed molecule, far too high. The methods' agreement is therefore also counted without it."], "members": [{"member": "Cl", "r²SCAN+rVV10": -0.8, "HSE06-D3(BJ)": -0.75, "rev-vdW-DF2": -0.75, "RPBE": -0.34}, {"member": "OiPr", "r²SCAN+rVV10": -0.82, "HSE06-D3(BJ)": -0.71, "rev-vdW-DF2": -0.74, "RPBE": -0.25}], "agreement": {"margin": 0.03, "all methods but RPBE": {"on_each_member's_sign": {"agree": 2, "disagree": 0}, "on_each_pair's_order": {"agree": 0, "disagree": 0, "too_close_to_tell": 1}}, "all methods": {"on_each_member's_sign": {"agree": 2, "disagree": 0}, "on_each_pair's_order": {"agree": 0, "disagree": 0, "too_close_to_tell": 1}}, "HSE06-D3(BJ) against r²SCAN+rVV10": {"on_each_member's_sign": {"agree": 2, "disagree": 0}, "on_each_pair's_order": {"agree": 0, "disagree": 0, "too_close_to_tell": 1}, "mean_difference": 0.08, "mean_absolute_difference_as_percent_of_the_mean_size": 9.9, "mean_absolute_difference_in_changes_between_members_as_percent_of_their_mean_size": null}, "rev-vdW-DF2 against r²SCAN+rVV10": {"on_each_member's_sign": {"agree": 2, "disagree": 0}, "on_each_pair's_order": {"agree": 0, "disagree": 0, "too_close_to_tell": 1}, "mean_difference": 0.065, "mean_absolute_difference_as_percent_of_the_mean_size": 8.0, "mean_absolute_difference_in_changes_between_members_as_percent_of_their_mean_size": null}, "RPBE against r²SCAN+rVV10": {"on_each_member's_sign": {"agree": 2, "disagree": 0}, "on_each_pair's_order": {"agree": 0, "disagree": 0, "too_close_to_tell": 1}, "mean_difference": 0.515, "mean_absolute_difference_as_percent_of_the_mean_size": 63.6, "mean_absolute_difference_in_changes_between_members_as_percent_of_their_mean_size": null}}}, {"quantity": "the reaction energy, in eV", "methods_and_checks": ["Plane-wave PAW DFT on slabs in VASP 6.6.1, with no zero-point terms. A learned potential proposed the structures, r²SCAN+rVV10 converged them, and any other method is a single point on those. This sort of step missed our check against measurements. Against 4 measured apparent activation energies, of silanes with silica's OH and of water with Al–CH₃, with zero-point terms added, r²SCAN+rVV10 was off by 0.27 eV on average (31% of their mean size), and too low in 2. On the same structures the error was 0.26 eV (30%) in HSE06-D3(BJ), 0.28 eV (33%) in rev-vdW-DF2, 0.48 eV (56%) in RPBE. Of 5 differences over 0.3 eV between those cases, r²SCAN+rVV10 had the right sign in 3, and was off by 0.45 eV (55%) on average. One reference was measured in supercritical CO₂, and one is our slope through two measured rates. No barrier of a metal precursor, or on a nitride, was checked. As a rough test of energies, one molecule's ligand exchanges in r²SCAN+rVV10 released this share of a whole cycle's measured heat, which includes the film's condensation: 72% for Al₂O₃. These checks, and any counts of repeated searches, are from calculations in our DFT code, another code. On our DFT code's structures for 81 cases, VASP's barriers and energies differed from that code's by a mean 0.016 eV in r²SCAN+rVV10 (1.4% of their mean size), by 0.009 eV or less in HSE06-D3(BJ) and RPBE (under 1%), and by 0.031 eV in rev-vdW-DF2 (3%). In the 38 quickest of 64 cases that were repeated whole, r²SCAN+rVV10's values differed by a median 0.013 eV (1%). But three of those searches ended with another path or site, and had values up to fourfold, or 1.5 eV, apart. RPBE has no dispersion term, so can put a state that dispersion binds, as it does a large adsorbed molecule, far too high. The methods' agreement is therefore also counted without it."], "members": [{"member": "Cl", "r²SCAN+rVV10": 0.22, "HSE06-D3(BJ)": 0.29, "rev-vdW-DF2": 0.23, "RPBE": 0.15}, {"member": "OiPr", "r²SCAN+rVV10": 0.23, "HSE06-D3(BJ)": 0.27, "rev-vdW-DF2": 0.22, "RPBE": -0.3}], "agreement": {"margin": 0.03, "all methods but RPBE": {"on_each_member's_sign": {"agree": 2, "disagree": 0}, "on_each_pair's_order": {"agree": 0, "disagree": 0, "too_close_to_tell": 1}}, "all methods": {"on_each_member's_sign": {"agree": 1, "disagree": 1}, "on_each_pair's_order": {"agree": 0, "disagree": 0, "too_close_to_tell": 1}}, "HSE06-D3(BJ) against r²SCAN+rVV10": {"on_each_member's_sign": {"agree": 2, "disagree": 0}, "on_each_pair's_order": {"agree": 0, "disagree": 0, "too_close_to_tell": 1}, "mean_difference": 0.055, "mean_absolute_difference_as_percent_of_the_mean_size": 24.4, "mean_absolute_difference_in_changes_between_members_as_percent_of_their_mean_size": null}, "rev-vdW-DF2 against r²SCAN+rVV10": {"on_each_member's_sign": {"agree": 2, "disagree": 0}, "on_each_pair's_order": {"agree": 0, "disagree": 0, "too_close_to_tell": 1}, "mean_difference": 0.0, "mean_absolute_difference_as_percent_of_the_mean_size": 4.4, "mean_absolute_difference_in_changes_between_members_as_percent_of_their_mean_size": null}, "RPBE against r²SCAN+rVV10": {"on_each_member's_sign": {"agree": 1, "disagree": 1}, "on_each_pair's_order": {"agree": 0, "disagree": 0, "too_close_to_tell": 1}, "mean_difference": -0.3, "mean_absolute_difference_as_percent_of_the_mean_size": 133.3, "mean_absolute_difference_in_changes_between_members_as_percent_of_their_mean_size": null}}}]}